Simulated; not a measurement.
{"material": "amorphous La₅₂Al₄₈ oxynitride with 18% N", "nominal_atomic_percent": {"Al": 20.2, "La": 21.88, "N": 10.42, "O": 47.49}, "how_its_cells_were_made": "The learned potential PET-MAD-S 1.6 cooled 6 melts of about 101 atoms (starting temperature 3500 to 4100 K) at 77 to 90 K/ps, with its pressure corrected to DFT's, to 45% of their starting temperature, and then to 300 K in a few ps. VASP, in r²SCAN+rVV10 without spin, then relaxed each glass's atoms and volume at 0 K. Springs kept the hot anions from pairing. So fast a quench leaves more disorder than a real glass has, and the composition may really crystallise or unmix.", "cell": "Number 4 of 6. One cell's values scatter about the glass's.", "atoms_in_the_cell": {"Al": 21, "La": 22, "N": 11, "O": 48}, "structure": {"method": "A learned potential's quench, last relaxed in r²SCAN+rVV10 by our DFT code.", "cubic_cell_side_angstrom": 11.452, "positions_angstrom": {"Al": [[10.53, 2.29, 1.66], [5.0, 6.36, 8.24], [1.89, 8.11, 8.27], [8.03, 8.98, 0.57], [3.63, 11.28, 1.17], [1.02, 3.59, 10.98], [8.86, 0.1, 7.89], [10.77, 0.91, 10.59], [7.68, 6.64, 10.37], [2.49, 10.89, 7.41], [7.25, 9.85, 3.71], [11.27, 7.16, 6.55], [1.53, 4.6, 6.49], [2.29, 8.37, 2.29], [3.54, 3.9, 7.73], [8.16, 2.87, 7.1], [6.0, 1.31, 3.44], [4.45, 10.41, 3.46], [1.55, 2.12, 2.04], [1.85, 10.43, 10.36], [9.67, 9.99, 5.76]], "La": [[6.15, 4.47, 5.13], [1.31, 10.03, 4.74], [7.11, 0.5, 0.54], [7.71, 7.74, 7.12], [10.6, 10.5, 1.71], [0.12, 1.83, 7.57], [2.04, 5.53, 3.59], [10.29, 5.32, 8.98], [9.9, 7.76, 3.48], [10.16, 4.43, 5.02], [8.05, 4.5, 1.62], [6.52, 3.63, 9.62], [9.12, 1.28, 4.18], [4.18, 8.42, 5.93], [2.53, 6.17, 10.49], [3.42, 1.47, 9.86], [5.46, 6.85, 2.18], [5.1, 9.39, 9.49], [10.53, 9.07, 9.48], [5.69, 0.41, 6.63], [4.49, 3.26, 1.5], [2.87, 2.03, 5.12]], "N": [[7.52, 1.34, 7.99], [2.08, 9.21, 6.85], [5.06, 0.27, 2.25], [3.81, 10.87, 5.08], [3.57, 10.7, 10.92], [8.14, 9.91, 2.13], [9.58, 1.24, 0.53], [3.6, 7.44, 8.59], [0.69, 3.25, 5.63], [0.29, 7.16, 8.29], [8.16, 3.01, 5.27]], "O": [[10.91, 8.64, 5.66], [3.3, 4.46, 6.05], [4.04, 2.25, 7.61], [5.48, 1.98, 10.96], [1.55, 0.47, 6.28], [9.79, 3.42, 7.63], [0.35, 2.27, 10.05], [0.19, 1.19, 2.66], [8.9, 7.3, 9.28], [7.0, 0.1, 4.32], [9.66, 6.37, 6.34], [4.47, 5.16, 3.26], [0.44, 5.19, 10.64], [0.37, 11.0, 11.16], [2.68, 1.31, 1.03], [4.52, 4.78, 8.87], [7.04, 9.9, 10.86], [9.75, 8.9, 0.15], [10.34, 10.52, 4.13], [11.01, 5.92, 3.31], [5.2, 2.27, 4.67], [7.01, 4.18, 7.51], [5.63, 9.05, 3.63], [3.06, 9.98, 2.31], [5.85, 4.9, 0.72], [1.53, 8.78, 9.93], [7.4, 5.85, 3.35], [5.63, 6.51, 6.58], [6.3, 6.89, 9.31], [0.99, 6.09, 5.75], [2.93, 7.08, 1.26], [4.1, 11.1, 8.16], [7.43, 7.31, 0.54], [9.02, 9.76, 7.53], [1.65, 0.01, 8.9], [2.52, 3.14, 3.04], [2.78, 3.77, 11.1], [9.65, 3.22, 2.8], [6.0, 9.39, 7.24], [8.25, 9.07, 5.0], [1.82, 4.11, 8.18], [9.79, 0.33, 6.34], [6.84, 2.42, 2.32], [8.28, 4.96, 10.57], [0.48, 3.22, 1.14], [10.09, 0.22, 9.14], [2.8, 7.81, 3.92], [0.58, 8.72, 2.54]]}}, "density": {"method": "The volume that VASP's r²SCAN+rVV10 gave after the learned potential's quench.", "known_error": "It was 4% from the measured density (root mean square) in 45 oxide glasses and dense films.", "g_per_cm3": 5.02}, "thermal_conductivity": {"method": "Calculated by the harmonic theory of Allen and Feldman, in r²SCAN+rVV10 without spin, by our plane-wave PAW DFT code. That relaxed the cell's atoms again at its volume, to 0.003 eV/Å, and found its force constants by perturbation theory, at 500 eV and Γ. They were interpolated to 4×4×4 wavevectors, with the long-ranged forces of the Born charges. A mode's diffusivity sums its couplings to the others by the heat flux, and we gave that sum's delta function a Gaussian's standard deviation of 1.1 meV, which is four spacings of the lower half of the modes. The modes have Bose–Einstein statistics, and the structure is frozen at every temperature. Anharmonicity, the long free paths of sound waves, any electrons' heat and a film's interfaces are left out.", "known_error": "It usually reads low, and it failed its check on films. For about 55 bulk oxide glasses at room temperature, it gave a median 0.8 of the measured value, and 0.65 to 1.1 for eight in ten. About a quarter of those were measured as diffusivities, which we multiplied by our own heat capacities. For 19 oxide and nitride films the median was 0.8 too, but that range was 0.5 to 1.6, and it predicted the changes between one laboratory's films no better than assuming none. In–Zn and In–Ga–Zn oxides read 0.45 to 0.75, and no oxide of Hf or Zr could be checked. Other temperatures are nearly unchecked, and the cold values can be much lower still, as Si₃N₄'s was at 100 K.", "at_300_k_w_per_m_k": 0.746, "along_x_y_and_z_at_300_k_w_per_m_k": [0.788, 0.734, 0.717], "by_temperature_w_per_m_k": {"100 K": 0.372, "150 K": 0.518, "200 K": 0.622, "250 K": 0.695, "300 K": 0.746, "400 K": 0.809, "500 K": 0.844, "600 K": 0.866}}, "dielectric_response": {"method": "Perturbation theory in r²SCAN+rVV10 by our DFT code, on a shifted 2×2×2 mesh, with the ions' part from the harmonic modes at Γ. One soft mode can dominate that part in a cell.", "known_error": "These weren't themselves checked against measurements. In 356 oxide cells both constants were a median 2% above those of a method in VASP, whose static constant erred by about 25% against measured oxides. That one was 1.6 to 1.8 times too high for five of nine films with much La or Zr, and only 0.4 to 0.6 of the four highest measured constants, those of Nb₂O₅, SrTa₂O₆, LaLuO₃ and a bismuth borate.", "electronic_dielectric_constant": 4.0, "static_dielectric_constant": 20.8, "mean_born_charges_e": {"Al": 2.53, "La": 3.97, "N": -2.71, "O": -2.3}}, "run_times": ["r²SCAN+rVV10 relaxation, perturbation theory with a field and Allen–Feldman sums in our DFT code (102 atoms): 631 s on 16 vCPUs (AMD EPYC)."]}